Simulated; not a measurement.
{"formula": "Ti2FeNiRh2Al2", "space_group": "P-4m2", "property": "magnetocrystalline anisotropy and orbital moments", "method": {"name": "r²SCAN with spin–orbit coupling, in the projected form, by second variation, summed by tetrahedra", "program": "dft", "known_error": "On 20 ferromagnetic metals in our tests, given their measured structures and orders, it had the measured easy direction for 16 and the anisotropy constant within a factor of two for 10, but another order can reverse its sign. r²SCAN has no unique form for spins that can tilt. On 60 random magnets with small cells, in the DFT code but with smearing, older PAW data and coarser k-meshes, the spin–orbit part in its multicollinear form, which we trust less, differed from the projected form's by a median of 21%, and had the other sign for 6. In the projected form, second variation came within 10% of self-consistent runs for 56 of the 58 of those that had both."}, "notes": ["The anisotropy is for 0 K, and includes the dipolar energy. We haven't tested the orbital moments against measurements.", "The remaining notes are on the crystal's structure and ground state.", "r²SCAN puts the magnetic metals Cr, Fe and Co too low in energy beside many of their compounds, so one that has been made can seem unstable, most of all where that element is among its competing phases.", "r²SCAN can give a metal moments that are too large, or that the real one lacks, and can choose the wrong order."], "structure": {"cell": {"a": 4.235, "c": 5.917}, "sites": [["Ti", "2g", 0, 0.5, 0.2452], ["Fe", "1a", 0, 0, 0], ["Ni", "1c", 0.5, 0.5, 0.5], ["Rh", "1b", 0.5, 0.5, 0], ["Rh", "1d", 0, 0, 0.5], ["Al", "2g", 0, 0.5, 0.7497]], "relaxed_in": "r²SCAN", "starting_structure": "a calculated one from the Open Quantum Materials Database"}, "values": {"anisotropy_constant_MJ_per_m3": 0.054, "anisotropy_energy_meV_per_magnetic_atom": 0.036, "easy_axis": "c", "direction_is_clear_of_the_k_point_error": true, "orbital_moments_μB": {"spins along c": {"Fe": 0.015}, "spins along a": {"Fe": 0.018}}}, "ground_state": {"method": "r²SCAN", "program": "dft", "energy_above_hull_meV_per_atom": 13, "magnetic_order": "antiferromagnetic"}, "notes_on_the_results": {"notes": ["In the calculated order, spins are opposed in all of the Fe–Fe pairs at 4.24 Å and in all at 5.92 Å. The real crystal's pattern can be another.", "Spin–orbit coupling is added to the collinear state by second variation. In r²SCAN the spin moments within atomic spheres are Fe ±1.26 μB.", "The easy axis is c. Spins at right angles to it, along a, cost 0.0360 meV per magnetic atom more, so K = 0.054 MJ/m³, to within about 0.003 from the k-points and how they are summed.", "In meV per magnetic atom, the energy along a less that along c is made of +0.0368 from spin–orbit coupling in second variation with smearing, −0.0019 from removing the smearing and +0.0010 from the dipolar fields between the atoms (without a sample's shape). Half the change in each element's spin–orbit energy is Ti −0.0055, Fe −0.0221, Ni −0.0015, Rh +0.0654, Al −0.0001. That splits what two elements cause together equally between them, and would add up to the first part if second order were exact.", "Orbital moments are means over a site's atoms, projected on orthogonalised (Löwdin) atomic orbitals, in second variation, and positive where parallel to the atom's spin.", "The dipolar part is summed over the spin density of the run without spin–orbit coupling. It leaves out each atom's field on itself, taking an atom to be all the points that lie nearest to it. With touching spheres as the atoms, it would be +0.0014 meV per magnetic atom, in place of +0.0010.", "In its projected form, r²SCAN sees the spin density only along the direction that is being tested, so a tilt of the spins away from that direction has no exchange field.", "The finest k-mesh has 1,960 points. The directions' energies are summed on it by tetrahedra, which have no smearing but converge more slowly with the k-mesh. The density, the spin and orbital moments and the elements' shares have a Gaussian smearing of 0.1 eV. The PAW data and the cutoff, of 561 eV, are the defaults of the DFT code."]}, "run_times": {"this_property": ["r²SCAN single point (16 atoms, 245 k-points, spin-polarised): 62 s on 4 vCPUs (Intel Xeon).", "NumPy and SciPy, dipolar sum over the spin density: 11 s on 4 vCPUs (Intel Xeon).", "r²SCAN single point with force-theorem magnetic anisotropy, continued from the converged state (16 atoms, 245 k-points, 1,960-point k-mesh for the non-self-consistent bands, spin-polarised): 11 min on 4 vCPUs (Intel Xeon).", "Together these used 47 vCPU-minutes."]}}